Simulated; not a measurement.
{"material": "amorphous Ta₃₇La₃₆Hf₂₇ oxide", "nominal_atomic_percent": {"Hf": 8.99, "La": 11.98, "O": 66.72, "Ta": 12.31}, "how_its_cells_were_made": "The learned potential PET-MAD-S 1.6 cooled 6 melts of about 99 atoms (starting temperature 4400 to 4500 K) at 97 to 99 K/ps, with its pressure corrected to DFT's, to 45% of their starting temperature, and then to 300 K in a few ps. VASP, in r²SCAN+rVV10 without spin, then relaxed each glass's atoms and volume at 0 K. Springs kept the hot anions from pairing. So fast a quench leaves more disorder than a real glass has, and the composition may really crystallise or unmix.", "cell": "Number 6 of 6. One cell's values scatter about the glass's.", "atoms_in_the_cell": {"Hf": 9, "La": 12, "O": 66, "Ta": 12}, "structure": {"method": "A learned potential's quench, last relaxed in r²SCAN+rVV10 by our DFT code.", "cubic_cell_side_angstrom": 11.164, "positions_angstrom": {"Hf": [[2.26, 4.39, 1.06], [5.16, 5.07, 10.94], [4.92, 7.43, 2.19], [3.62, 3.38, 8.49], [5.61, 1.31, 5.64], [4.71, 2.38, 2.68], [7.21, 9.85, 7.41], [9.59, 8.3, 9.72], [6.53, 8.2, 10.78]], "La": [[11.06, 8.34, 5.66], [7.62, 10.26, 3.62], [6.43, 6.42, 7.79], [7.6, 4.13, 2.06], [2.01, 0.87, 5.44], [6.86, 2.6, 8.72], [2.32, 8.2, 10.93], [2.41, 0.99, 0.1], [10.02, 7.3, 1.86], [9.26, 0.64, 0.3], [4.41, 8.77, 5.58], [4.33, 4.67, 5.15]], "O": [[1.8, 2.35, 8.55], [9.05, 8.38, 4.1], [4.01, 6.8, 3.93], [9.0, 11.0, 6.87], [6.28, 6.44, 1.11], [9.09, 6.56, 6.08], [10.79, 4.35, 8.82], [7.39, 10.46, 1.27], [5.81, 3.85, 3.56], [0.33, 6.26, 7.16], [9.77, 2.21, 2.15], [5.18, 9.0, 0.97], [5.2, 9.24, 7.76], [2.88, 8.22, 2.26], [3.91, 2.15, 4.59], [8.42, 8.01, 0.22], [9.6, 5.23, 0.66], [2.71, 4.71, 3.11], [3.91, 0.18, 6.72], [2.92, 2.64, 1.67], [6.11, 1.13, 3.59], [8.19, 4.52, 8.1], [8.96, 0.82, 4.45], [2.2, 8.34, 6.55], [3.3, 4.14, 10.44], [11.12, 8.15, 10.95], [5.81, 10.15, 10.0], [9.92, 10.66, 2.27], [0.85, 10.96, 7.21], [1.28, 0.77, 2.74], [8.4, 5.93, 3.25], [2.73, 4.59, 7.17], [9.36, 2.81, 10.22], [0.08, 0.69, 9.89], [7.49, 2.19, 6.19], [4.93, 2.81, 6.99], [5.39, 6.9, 9.88], [6.53, 5.74, 5.47], [10.44, 8.97, 7.95], [9.14, 10.35, 9.63], [3.06, 10.21, 9.63], [4.23, 6.64, 6.75], [0.67, 8.15, 3.25], [0.42, 10.39, 4.42], [5.49, 3.54, 1.07], [11.07, 1.89, 5.01], [3.1, 10.23, 4.05], [7.0, 1.43, 10.92], [1.54, 6.36, 4.97], [1.01, 5.98, 1.68], [3.68, 6.07, 0.98], [4.33, 1.47, 9.44], [1.69, 10.15, 1.03], [6.29, 10.55, 5.58], [7.3, 4.58, 10.64], [9.4, 6.39, 9.06], [5.34, 4.4, 8.97], [2.37, 6.83, 9.07], [9.78, 3.79, 6.07], [0.89, 3.12, 11.1], [7.13, 8.24, 6.19], [4.5, 0.67, 1.35], [6.32, 8.06, 3.61], [7.51, 8.38, 8.9], [10.11, 1.78, 7.86], [6.3, 0.46, 7.9]], "Ta": [[9.85, 5.28, 7.21], [1.66, 9.86, 2.93], [10.49, 10.91, 8.2], [5.95, 0.03, 0.38], [9.34, 1.87, 6.05], [9.08, 4.74, 10.14], [10.59, 0.97, 3.27], [2.31, 6.57, 7.28], [4.42, 10.87, 8.52], [7.67, 7.01, 4.64], [2.13, 6.55, 3.25], [0.18, 2.64, 9.43]]}}, "density": {"method": "The volume that VASP's r²SCAN+rVV10 gave after the learned potential's quench.", "known_error": "It was 4% from the measured density (root mean square) in 45 oxide glasses and dense films.", "g_per_cm3": 7.76}, "thermal_conductivity": {"method": "Calculated by the harmonic theory of Allen and Feldman, in r²SCAN+rVV10 without spin, by our plane-wave PAW DFT code. That relaxed the cell's atoms again at its volume, to 0.003 eV/Å, and found its force constants by perturbation theory, at 500 eV and Γ. They were interpolated to 4×4×4 wavevectors, with the long-ranged forces of the Born charges. A mode's diffusivity sums its couplings to the others by the heat flux, and we gave that sum's delta function a Gaussian's standard deviation of 1 meV, which is four spacings of the lower half of the modes. The modes have Bose–Einstein statistics, and the structure is frozen at every temperature. Anharmonicity, the long free paths of sound waves, any electrons' heat and a film's interfaces are left out.", "known_error": "It usually reads low, and it failed its check on films. For about 55 bulk oxide glasses at room temperature, it gave a median 0.8 of the measured value, and 0.65 to 1.1 for eight in ten. About a quarter of those were measured as diffusivities, which we multiplied by our own heat capacities. For 19 oxide and nitride films the median was 0.8 too, but that range was 0.5 to 1.6, and it predicted the changes between one laboratory's films no better than assuming none. In–Zn and In–Ga–Zn oxides read 0.45 to 0.75, and no oxide of Hf or Zr could be checked. Other temperatures are nearly unchecked, and the cold values can be much lower still, as Si₃N₄'s was at 100 K.", "at_300_k_w_per_m_k": 0.702, "along_x_y_and_z_at_300_k_w_per_m_k": [0.673, 0.674, 0.758], "by_temperature_w_per_m_k": {"100 K": 0.37, "150 K": 0.493, "200 K": 0.586, "250 K": 0.653, "300 K": 0.702, "400 K": 0.762, "500 K": 0.796, "600 K": 0.816}}, "dielectric_response": {"method": "Perturbation theory in r²SCAN+rVV10 by our DFT code, on a shifted 2×2×2 mesh, with the ions' part from the harmonic modes at Γ. One soft mode can dominate that part in a cell.", "known_error": "These weren't themselves checked against measurements. In 356 oxide cells both constants were a median 2% above those of a method in VASP, whose static constant erred by about 25% against measured oxides. That one was 1.6 to 1.8 times too high for five of nine films with much La or Zr, and only 0.4 to 0.6 of the four highest measured constants, those of Nb₂O₅, SrTa₂O₆, LaLuO₃ and a bismuth borate.", "electronic_dielectric_constant": 4.24, "static_dielectric_constant": 20.9, "mean_born_charges_e": {"Hf": 4.92, "La": 4.31, "O": -2.47, "Ta": 5.6}}, "run_times": ["r²SCAN+rVV10 relaxation, perturbation theory with a field and Allen–Feldman sums in our DFT code (99 atoms): 713 s on 16 vCPUs (AMD EPYC)."]}